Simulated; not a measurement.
{"formula": "CaNi2O4", "space_group": "C2/c", "property": "infrared spectrum", "method": {"name": "r²SCAN+U (U = 2.4 eV on Ni), from the harmonic vibrations at Γ and the Born charges, with those charges from Berry phases, and with the electronic permittivity in HSE06", "program": "dft", "known_error": "In our tests of r²SCAN on 200 measured infrared and Raman lines of 41 crystals, half of the frequencies were within 1.6% and nine in ten within 7%, soft ones worst, but no intensity was compared with a measurement; none of those tests was on a magnet."}, "notes": ["In our tests HSE06's electronic permittivity was 5% below the measured one in MnO, and 7 to 25% below PBEsol+U's in four oxides.", "By symmetry, the optical modes are 7Ag + 8Bg, seen in Raman spectra alone; and 12Au + 12Bu, seen in infrared spectra alone.", "Only a few kinds of bond are examined in naming a mode's motion, so it may also stretch others.", "The magnetic order has less symmetry than the atoms, and the modes are averaged over its domains, so any splitting that it causes is left out.", "The lines are at their harmonic, transverse frequencies. Stability away from Γ wasn't calculated. Intensities are areas, averaged over directions and for a mole of the formula as it's written. A relative one has the largest as 100, and is null where symmetry forbids the line. Brackets give the direction of the field that is absorbed. Only the main shares of the kinetic energy are given.", "The remaining notes are on the crystal's structure and ground state.", "In our tests on oxides, the gap in r²SCAN with a U missed measured ones by 0.5 eV on average, and was about as often too wide as too narrow.", "r²SCAN+U can choose the wrong magnetic order, or give one to a crystal that really has none."], "caution": "The crystal's structure or ground state is in some doubt; see the notes after the results.", "structure": {"cell": {"a": 7.713, "b": 8.817, "c": 5.886, "beta": 129.21}, "sites": [["Ca", "4e", 0, 0.3872, 0.25], ["Ni", "4a", 0, 0, 0], ["Ni", "4c", 0.25, 0.25, 0], ["O", "8f", 0.0158, 0.2125, 0.0001], ["O", "8f", 0.2338, 0.0368, 0.9062]], "relaxed_in": "r²SCAN+U (U = 2.4 eV on Ni)", "starting_structure": "a calculated one from the Materials Project"}, "values": {"infrared_active_lines": 24, "strongest_line_cm-1": 501, "its_intensity_km_per_mol": 599, "total_intensity_km_per_mol": 3707, "highest_polar_longitudinal_frequency_cm-1": 709, "lines": [{"frequency_cm-1": 119, "symmetry": "Bu (⊥ b)", "relative_intensity": 35, "raman_active": false, "kinetic_energy": "Ca 49%, O 26%, Ni 25%"}, {"frequency_cm-1": 150, "symmetry": "Au (∥ b)", "relative_intensity": 7, "raman_active": false, "kinetic_energy": "Ni 84%"}, {"frequency_cm-1": 151, "symmetry": "Bg", "relative_intensity": null, "raman_active": true, "kinetic_energy": "Ca 78%, O 22%"}, {"frequency_cm-1": 163, "symmetry": "Bg", "relative_intensity": null, "raman_active": true, "kinetic_energy": "O 70%, Ca 30%"}, {"frequency_cm-1": 183, "symmetry": "Bu (⊥ b)", "relative_intensity": 6, "raman_active": false, "kinetic_energy": "Ni 61%, O 20%, Ca 19%"}, {"frequency_cm-1": 187, "symmetry": "Au (∥ b)", "relative_intensity": 3, "raman_active": false, "kinetic_energy": "Ni 52%, O 25%, Ca 23%"}, {"frequency_cm-1": 189, "symmetry": "Ag", "relative_intensity": null, "raman_active": true, "kinetic_energy": "O 90%"}, {"frequency_cm-1": 192, "symmetry": "Bu (⊥ b)", "relative_intensity": 48, "raman_active": false, "kinetic_energy": "O 44%, Ni 42%"}, {"frequency_cm-1": 201, "symmetry": "Au (∥ b)", "relative_intensity": 6, "raman_active": false, "kinetic_energy": "Ni 68%, O 22%"}, {"frequency_cm-1": 212, "symmetry": "Bu (⊥ b)", "relative_intensity": 5, "raman_active": false, "kinetic_energy": "Ni 64%, O 25%"}, {"frequency_cm-1": 216, "symmetry": "Au (∥ b)", "relative_intensity": 1, "raman_active": false, "kinetic_energy": "Ni 62%, O 36%"}, {"frequency_cm-1": 225, "symmetry": "Bu (⊥ b)", "relative_intensity": 12, "raman_active": false, "kinetic_energy": "Ni 75%, Ca 16%"}, {"frequency_cm-1": 256, "symmetry": "Ag", "relative_intensity": null, "raman_active": true, "kinetic_energy": "Ca 56%, O 44%"}, {"frequency_cm-1": 268, "symmetry": "Bu (⊥ b)", "relative_intensity": 44, "raman_active": false, "kinetic_energy": "O 62%, Ca 20%, Ni 18%"}, {"frequency_cm-1": 273, "symmetry": "Bg", "relative_intensity": null, "raman_active": true, "kinetic_energy": "O 70%, Ca 30%"}, {"frequency_cm-1": 294, "symmetry": "Ag", "relative_intensity": null, "raman_active": true, "kinetic_energy": "O 80%, Ca 20%"}, {"frequency_cm-1": 296, "symmetry": "Bg", "relative_intensity": null, "raman_active": true, "kinetic_energy": "O 54%, Ca 46%"}, {"frequency_cm-1": 341, "symmetry": "Au (∥ b)", "relative_intensity": 0, "raman_active": false, "kinetic_energy": "Ni 58%, O 42%"}, {"frequency_cm-1": 349, "symmetry": "Au (∥ b)", "relative_intensity": 12, "raman_active": false, "kinetic_energy": "Ni 58%, Ca 38%"}, {"frequency_cm-1": 369, "symmetry": "Bu (⊥ b)", "relative_intensity": 7, "raman_active": false, "kinetic_energy": "Ni 58%, O 22%, Ca 20%"}, {"frequency_cm-1": 385, "symmetry": "Bu (⊥ b)", "relative_intensity": 4, "raman_active": false, "kinetic_energy": "Ni 61%, O 30%"}, {"frequency_cm-1": 392, "symmetry": "Au (∥ b)", "relative_intensity": 2, "raman_active": false, "kinetic_energy": "O 71%, Ni 28%"}, {"frequency_cm-1": 432, "symmetry": "Ag", "relative_intensity": null, "raman_active": true, "kinetic_energy": "O 100%", "motion": "stretches Ni–O"}, {"frequency_cm-1": 433, "symmetry": "Au (∥ b)", "relative_intensity": 0, "raman_active": false, "kinetic_energy": "Ni 62%, O 35%"}, {"frequency_cm-1": 442, "symmetry": "Bg", "relative_intensity": null, "raman_active": true, "kinetic_energy": "O 98%", "motion": "stretches Ni–O"}, {"frequency_cm-1": 488, "symmetry": "Bu (⊥ b)", "relative_intensity": 74, "raman_active": false, "kinetic_energy": "O 71%, Ni 29%", "motion": "stretches Ni–O"}, {"frequency_cm-1": 501, "symmetry": "Au (∥ b)", "relative_intensity": 100, "raman_active": false, "kinetic_energy": "O 75%, Ni 25%", "motion": "stretches Ni–O"}, {"frequency_cm-1": 517, "symmetry": "Bg", "relative_intensity": null, "raman_active": true, "kinetic_energy": "O 94%", "motion": "stretches Ni–O"}, {"frequency_cm-1": 526, "symmetry": "Ag", "relative_intensity": null, "raman_active": true, "kinetic_energy": "O 90%", "motion": "stretches Ni–O"}, {"frequency_cm-1": 560, "symmetry": "Ag", "relative_intensity": null, "raman_active": true, "kinetic_energy": "O 96%", "motion": "stretches Ni–O"}, {"frequency_cm-1": 578, "symmetry": "Bg", "relative_intensity": null, "raman_active": true, "kinetic_energy": "O 94%", "motion": "stretches Ni–O"}, {"frequency_cm-1": 610, "symmetry": "Bu (⊥ b)", "relative_intensity": 57, "raman_active": false, "kinetic_energy": "O 74%, Ni 25%", "motion": "stretches Ni–O"}, {"frequency_cm-1": 620, "symmetry": "Au (∥ b)", "relative_intensity": 53, "raman_active": false, "kinetic_energy": "O 73%, Ni 27%", "motion": "stretches Ni–O"}, {"frequency_cm-1": 622, "symmetry": "Bg", "relative_intensity": null, "raman_active": true, "kinetic_energy": "O 98%", "motion": "stretches Ni–O"}, {"frequency_cm-1": 630, "symmetry": "Bu (⊥ b)", "relative_intensity": 74, "raman_active": false, "kinetic_energy": "O 80%, Ni 17%", "motion": "stretches Ni–O"}, {"frequency_cm-1": 641, "symmetry": "Au (∥ b)", "relative_intensity": 4, "raman_active": false, "kinetic_energy": "O 88%", "motion": "stretches Ni–O"}, {"frequency_cm-1": 658, "symmetry": "Bu (⊥ b)", "relative_intensity": 28, "raman_active": false, "kinetic_energy": "O 80%, Ni 19%", "motion": "stretches Ni–O"}, {"frequency_cm-1": 670, "symmetry": "Ag", "relative_intensity": null, "raman_active": true, "kinetic_energy": "O 100%"}, {"frequency_cm-1": 672, "symmetry": "Au (∥ b)", "relative_intensity": 36, "raman_active": false, "kinetic_energy": "O 86%", "motion": "stretches Ni–O"}]}, "ground_state": {"method": "r²SCAN+U", "program": "dft", "energy_above_hull_meV_per_atom": 83, "magnetic_order": "antiferromagnetic"}, "notes_on_the_results": {"notes": ["The Born charges, as means over directions and each element's atoms, are 2.63 for Ca, 2.30 for Ni and −1.81 for O. A line's dipole needn't follow from the mean Born charges, since their principal values run from 1.09 to 4.00 for Ni and from −2.44 to −1.36 for O.", "The remaining notes are on the crystal's structure and ground state.", "The crystal's relaxation began in space group P-1 with 14 atoms in the primitive cell, and ended within 0.03 Å of the higher symmetry of space group C2/c.", "Another structure of this formula, one from the Materials Project in space group Pnma, lies 74 meV per atom below the crystal."]}, "run_times": {"this_property": ["r²SCAN+U finite-difference Γ-point phonons with their ground state (14 atoms, 180 k-points, spin-polarised): 17 min on 16 vCPUs (Intel Xeon).", "r²SCAN+U single point with Berry-phase polarisation, 43 runs (14 atoms, 7×7×7 k-mesh, spin-polarised): 30 s to 2.3 min each on 16 vCPUs (Intel Xeon), summing to 48 min.", "HSE06 single point (14 atoms, 4×4×4 k-mesh, spin-polarised): 16 min on 16 vCPUs (Intel Xeon).", "HSE06 DFPT permittivity and Born charges with their ground state (14 atoms, 4×4×4 k-mesh, further k-points of its own for the field's response, spin-polarised): 8.5 min on 32 vCPUs (Intel Xeon).", "Together these used 26 vCPU-hours."]}}